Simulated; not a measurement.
{"formula": "Ba3B2N4", "space_group": "P2_12_12_1", "property": "large polarons", "method": {"name": "r²SCAN, by Fröhlich's model and Feynman's solution of it, from the band masses, the Born charges and the vibrations at Γ", "program": "dft", "known_error": "In our tests on six simple semiconductors and halides, the electrons' coupling lay within 20% of the value that follows from measurements in five (listed by Devreese, arXiv:cond-mat/0004497) and was half of it in CuCl (whose measured phonon we took from memory), and holes, edges of d or f bands and compounds of Pb, Bi or Po weren't tested."}, "notes": ["Masses are in electron masses, at the polar phonons' energy from each band edge, and α is the Fröhlich coupling. The model leaves out short-range forces, which can trap a carrier whatever its α.", "Here k is in the reciprocal vectors of the cell that is given.", "The remaining notes are on the crystal's structure and ground state.", "The gap in r²SCAN is typically 20 to 30% too narrow, by our tests."], "structure": {"cell": {"a": 4.261, "b": 11.063, "c": 14.795}, "sites": [["Ba", "4a", 0.0982, 0.1878, 0.386], ["Ba", "4a", 0.1488, 0.4628, 0.8296], ["Ba", "4a", 0.2263, 0.345, 0.093], ["B", "4a", 0.0952, 0.0002, 0.0209], ["B", "4a", 0.234, 0.1421, 0.7614], ["N", "4a", 0.0678, 0.3995, 0.4954], ["N", "4a", 0.0912, 0.2466, 0.7422], ["N", "4a", 0.148, 0.9662, 0.2839], ["N", "4a", 0.2142, 0.1112, 0.0367]], "relaxed_in": "r²SCAN", "starting_structure": "a measured one from the Crystallography Open Database"}, "values": {"electron_frohlich_coupling": 4.09, "electron_polaron_binding_meV": 167, "electron_polaron_mass_m_e": 3.6, "hole_frohlich_coupling": 10.0, "hole_polaron_binding_meV": null, "hole_polaron_mass_m_e": null, "mean_longitudinal_polar_phonon_meV": 38}, "ground_state": {"method": "r²SCAN", "program": "dft", "energy_above_hull_meV_per_atom": 0, "magnetic_order": "none"}, "notes_on_the_results": {"notes": ["ε∞ is 4.20 and ε₀ is 16.1, and 1/ε∞ − 1/ε₀, as a mean over directions, is 0.176. The longitudinal polar modes that screen most lie between 27 and 43 meV.", "Electrons, at Γ: the conductivity mass is 1.3, and α uses ⟨√m⟩² = 1.4. Summed over the polar modes, α is 4.09, and with a mean phonon of 39 meV the length √(ħ/2mω) is 8.3 Å. The polaron is bound by 167 meV, and its mass is 3.6. The band is no ellipsoid, and by a rough estimate its warping could change the polaron's mass by a tenth to a fifth.", "Holes, at a point near k = (0.43, 0.44, 0): the conductivity mass is 6.0, and α uses ⟨√m⟩² = 8.3, over 2 bands. Summed over the polar modes, α is 10.02, and with a mean phonon of 38 meV the length √(ħ/2mω) is 3.5 Å. The polaron is bound by 517 meV, and its mass is 870. With the band's anisotropy, the coupling adds to the polaron's mass, to first order, as α = 11.83 would in a round band. The bands' mixing, which is left out, would make the polaron heavier. By direction and band, the masses run from about 3.5 to 40 or more, so one mass stands for them only roughly. The polaron's binding and mass count as no value, since so strongly coupled a carrier may well trap itself and hop, which a large polaron's model doesn't describe.", "Each band within 0.12 eV of an edge is calculated out to 0.4 Å⁻¹ from it, and interpolated smoothly between the calculated directions. The conductivity mass is from the carriers' mean squared speed in those bands, by Boltzmann's weights. Their kT is set to two fifths of the phonons' energy, so that a parabolic band's current would be carried at that energy.", "For the coupling and the range of masses, a band is taken as a parabola in each direction, which understates α and the polaron's mass where it flattens further out. Where it doesn't reach the phonons' energy, the parabola is fitted where it comes nearest to that, and is rough. In the coupling, a split-off band counts by its Boltzmann factor at 300 K, or is left out if it's over 0.04 eV away and flat in some direction. A polaron's mass is the conductivity mass times the factor that Feynman's whole solution gives for the ellipsoid that best fits its band."]}, "run_times": {"this_property": ["r²SCAN DFPT Γ-point phonons, permittivity and Born charges with their ground state (36 atoms, 12 k-points, further k-points of its own for the field's response): 8 s on one H100 GPU.", "r²SCAN single point with band energies, 2 runs (36 atoms, 12 k-points): 41 s (bands at 56 k-points) and 2.5 min (bands at 197 k-points) on 16 vCPUs (AMD EPYC).", "r²SCAN single point with band energies (36 atoms, 12 k-points, bands at 1 k-point): 27 s on 4 vCPUs (AMD EPYC).", "Together these used 52 vCPU-minutes and 8 s of an H100."]}}